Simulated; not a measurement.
{"material": "amorphous Sc₀.₈Y₀.₂O₁.₅ on monolayer MoS₂", "family": "amorphous insulators on monolayer channels", "design": {"channel": "MoS2", "host": "Sc", "guest": "Y", "share": 0.2, "nitrogen": 0}, "what": "one periodic stack of amorphous Sc₀.₈Y₀.₂O₁.₅ and monolayer MoS₂, with two interfaces", "formula": "Mo12Sc37Y9H8O73S24", "method": "A stack is periodic, with one perfect trigonal prismatic sheet of 12 formula units between the two faces of a film of the insulator. The film was melted and quenched alone by the learned potential PET-MAD, with every mass set to 25 u, and four hydrogens on each face, which extra anions balance (two H₂O in an oxide). Restraints kept it within 21 Å, the anions apart, and each hydrogen on an anion near its face. That potential, with D3's dispersion, laid the sheet on the film and set the stack's height. Then r²SCAN+rVV10 relaxed its atoms for up to about eight steps at Γ, and r²SCAN at one other k-point lined up the sheet and the film's middle by the potentials at their atoms. The insulator's edges are medians over 5 cells of the glass alone, which PET-MAD quenched and r²SCAN relaxed. They are from PBE0 with 1/ε∞ of exact exchange, in one snapshot of PET-MAD's zero-point and 300 K vibrations. The sheet is cut from the 2H crystal, as r²SCAN+rVV10 relaxes that. Its edges are the free sheet's in HSE06, each moved as spin–orbit coupling moves r²SCAN's. The code is our DFT code, but for the crystal, the spin–orbit shifts and the glass's ε∞, which are VASP's. VASP is version 6.6.1, in our patched build r9 for the channel, and our patched build r10 for the permittivity. Stacks and cells of the glass are tested by their structures, with limits of our own, and those that fail are left out of the means. A stack fails if its film flew apart in the melt, if its film is polarised, if it holds a molecule of N₂, or if it partly crystallised. A cell of the glass fails for either of the last two reasons, and also counts as partly crystallised if neighbouring cations' bond-order vectors q₆ overlap by over 0.5 on average. One with a bond between two anions is also run in r²SCAN on 2×2×2 k-points, and fails unless it has a gap of at least 0.5 eV there. Any that fail several tests are counted under only one. The method's own check against measurements was made without these tests. A film counts as polarised if its ions' formal charges, such as −2 for O, add up to a dipole of over 15 e Å, or if its potential varies by over 1 eV with depth. That potential is r²SCAN's at the atoms, less the bulk glass's, averaged over each of six layers 3 Å deep, and without the part that the two surfaces share in the median of this design's films. PET-MAD gives forces in two ways, as the gradient of its energy and by a quicker direct prediction, which needn't agree with it. The glass alone was quenched with the gradient. The stacks, and the glasses in the method's own check against measurements, were quenched with the direct forces.", "check_against_measurements": {"summary": "This method failed its check, against 20 barriers for holes by photoemission on MoS₂ and WS₂ of one or more layers. A change of insulator was 1.31 eV off (root mean square), where 0.5 was allowed and predicting no change gives 1.28. The values were 1.0 eV off, and the worst, one each of TiO₂ and ZnO, 2.5 eV. Three changes of channel on silica were 0.95 eV off, against 0.57. Six conduction edges by internal photoemission were from 0.4 eV too low to 1.4 eV too high. These figures are from before hydrogen was tethered to the anions in the melt. The channel's gap, which the barrier for electrons subtracts, is unchecked, as are the density, the permittivity and the bonds.", "properties": {}}, "caveats": ["A stack has a gap if r²SCAN gives it over 0.3 eV at its one k-point. The others are averaged in, and the mean is unsound if they are the majority.", "By our own rule, a cell is partly crystallised if its cations' strongest Bragg peak is over half a perfect crystal's. Glassy ones have 0.15 to 0.4 of it, and some lie between.", "The hybrid's gaps of these glasses can miss those of real films by about 2 eV either way. Silica's is 9.9 eV against a measured 8.9 (Afanas'ev and Stesmans, 2000).", "The quick quench leaves defects in some films, such as molecules of water, or silicon with under four anions."], "caution": "Some of these results are doubtful; see the notes after them.", "this_stack": {"electron_barrier_ev": 3.148, "hole_barrier_ev": 0.663, "r2scan_gap_at_one_k_point_ev": 1.75}, "mean_of_all_stacks": {"electron_barrier_ev": 3.258, "hole_barrier_ev": 0.554, "percent_with_a_gap": 100.0}, "stacks_in_the_mean": "14 of 16", "partly_crystallised": false, "strongest_bragg_peak_of_the_cations": 0.288, "closest_pair_across_without_hydrogen": {"atoms": "S–O", "angstrom": 2.78}, "hydrogens_on_no_anion": 0, "oxygens_with_two_or_more_hydrogens": 0, "quench_ps": 14.7, "structure_from_learned_potential": {"lattice_angstrom": [[11.0, 0.0, 0.0], [-5.5, 9.526, 0.0], [0.0, 0.0, 22.36]], "sites_fractional": [["Mo", 0.1655, 0.6796, 0.064], ["S", 0.8343, 0.3461, 0.9923], ["S", 0.8328, 0.3474, 0.1321], ["Mo", 0.3329, 0.0137, 0.0615], ["S", 0.0025, 0.6799, 0.9924], ["S", 0.9993, 0.6804, 0.1317], ["Mo", 0.167, 0.1793, 0.0614], ["S", 0.8353, 0.8476, 0.9915], ["S", 0.8371, 0.8456, 0.1298], ["Mo", 0.3334, 0.5121, 0.0613], ["S", 0.0009, 0.1814, 0.9927], ["S", 0.0019, 0.1796, 0.1324], ["Mo", 0.4993, 0.8448, 0.0623], ["S", 0.1662, 0.5157, 0.9943], ["S", 0.1679, 0.5124, 0.1324], ["Mo", 0.501, 0.3462, 0.0606], ["S", 0.1671, 0.0133, 0.9915], ["S", 0.1674, 0.014, 0.1311], ["Mo", 0.668, 0.6792, 0.0608], ["S", 0.333, 0.3456, 0.9912], ["S", 0.3343, 0.346, 0.1305], ["Mo", 0.8363, 0.0142, 0.062], ["S", 0.4996, 0.6796, 0.9916], ["S", 0.4994, 0.6766, 0.1302], ["Mo", 0.6668, 0.1824, 0.0618], ["S", 0.3314, 0.8433, 0.9944], ["S", 0.3337, 0.8475, 0.1318], ["Mo", 0.8343, 0.5132, 0.0615], ["S", 0.5002, 0.1786, 0.9913], ["S", 0.4999, 0.1809, 0.1311], ["Mo", 0.0027, 0.847, 0.0611], ["S", 0.6686, 0.5134, 0.9911], ["S", 0.6673, 0.5136, 0.1303], ["Mo", 0.9995, 0.3459, 0.0629], ["S", 0.667, 0.0143, 0.9942], ["S", 0.6677, 0.0158, 0.1299], ["Sc", 0.8364, 0.8392, 0.2762], ["Sc", 0.07, 0.1423, 0.3356], ["O", 0.1233, 0.6973, 0.8258], ["O", 0.2785, 0.3738, 0.639], ["O", 0.3789, 0.2753, 0.488], ["Sc", 0.9468, 0.0255, 0.5888], ["O", 0.275, 0.3276, 0.3523], ["O", 0.6729, 0.2015, 0.3423], ["Sc", 0.1131, 0.41, 0.6437], ["Sc", 0.4661, 0.0117, 0.348], ["Sc", 0.2513, 0.3219, 0.5467], ["O", 0.6236, 0.7915, 0.5096], ["Sc", 0.7218, 0.7016, 0.5552], ["Sc", 0.5172, 0.7791, 0.2934], ["O", 0.0059, 0.2648, 0.3866], ["O", 0.5057, 0.5294, 0.5613], ["Y", 0.7326, 0.2928, 0.7635], ["O", 0.5396, 0.4131, 0.2624], ["O", 0.1483, 0.0624, 0.3956], ["Sc", 0.1111, 0.0795, 0.8104], ["O", 0.8743, 0.0468, 0.2986], ["O", 0.6441, 0.9015, 0.866], ["Sc", 0.6157, 0.7423, 0.6853], ["Sc", 0.6141, 0.9745, 0.5164], ["O", 0.1824, 0.4433, 0.8657], ["Y", 0.6657, 0.2654, 0.4444], ["O", 0.1506, 0.2686, 0.7688], ["O", 0.731, 0.644, 0.6433], ["O", 0.544, 0.3274, 0.7248], ["O", 0.663, 0.3836, 0.8376], ["Sc", 0.2552, 0.9206, 0.8094], ["O", 0.9523, 0.635, 0.5532], ["Y", 0.7993, 0.0746, 0.6891], ["O", 0.3434, 0.8743, 0.736], ["Sc", 0.3056, 0.7552, 0.6599], ["O", 0.7983, 0.0901, 0.5661], ["Y", 0.3724, 0.0944, 0.5383], ["O", 0.035, 0.7244, 0.6731], ["O", 0.9544, 0.009, 0.7419], ["O", 0.5496, 0.389, 0.3868], ["O", 0.2713, 0.0936, 0.8582], ["O", 0.044, 0.9555, 0.286], ["Sc", 0.6375, 0.524, 0.7693], ["O", 0.8239, 0.523, 0.7335], ["O", 0.5935, 0.9024, 0.3658], ["O", 0.0759, 0.9818, 0.6397], ["O", 0.8082, 0.1388, 0.784], ["O", 0.0843, 0.1295, 0.5172], ["Sc", 0.0422, 0.5124, 0.5398], ["O", 0.8623, 0.963, 0.4221], ["Sc", 0.7454, 0.2629, 0.5901], ["O", 0.3071, 0.9226, 0.6163], ["O", 0.2677, 0.0998, 0.7447], ["O", 0.9199, 0.8558, 0.5421], ["Sc", 0.0208, 0.9465, 0.4637], ["O", 0.4399, 0.0884, 0.4318], ["Sc", 0.5063, 0.9079, 0.803], ["Y", 0.7202, 0.4234, 0.3147], ["Y", 0.9398, 0.2078, 0.483], ["O", 0.8249, 0.4643, 0.3967], ["O", 0.7498, 0.7399, 0.7648], ["Sc", 0.1806, 0.1741, 0.6825], ["Sc", 0.242, 0.8046, 0.4523], ["O", 0.9632, 0.0805, 0.8595], ["O", 0.4774, 0.9306, 0.2635], ["O", 0.0243, 0.787, 0.4128], ["Y", 0.323, 0.492, 0.7722], ["O", 0.3667, 0.8847, 0.8687], ["O", 0.4825, 0.765, 0.6278], ["Sc", 0.472, 0.4981, 0.3287], ["O", 0.2817, 0.8285, 0.3659], ["Y", 0.2282, 0.4934, 0.3953], ["O", 0.4989, 0.5431, 0.7099], ["Sc", 0.1529, 0.9107, 0.3408], ["O", 0.9579, 0.4101, 0.79], ["O", 0.4567, 0.4312, 0.8199], ["O", 0.5809, 0.1359, 0.5381], ["O", 0.6692, 0.7083, 0.3285], ["O", 0.4045, 0.8264, 0.5011], ["O", 0.7927, 0.8914, 0.6445], ["O", 0.931, 0.4175, 0.6306], ["O", 0.3573, 0.5896, 0.3069], ["O", 0.67, 0.8311, 0.2298], ["O", 0.7218, 0.6231, 0.4703], ["O", 0.3032, 0.4794, 0.4877], ["Sc", 0.7965, 0.9363, 0.8074], ["O", 0.393, 0.6909, 0.8133], ["Sc", 0.2615, 0.6776, 0.8731], ["Sc", 0.6703, 0.7837, 0.4153], ["O", 0.2184, 0.6142, 0.59], ["O", 0.7223, 0.1013, 0.4482], ["Sc", 0.094, 0.8342, 0.5917], ["O", 0.3629, 0.2047, 0.621], ["O", 0.4751, 0.5987, 0.4084], ["O", 0.1149, 0.5938, 0.4558], ["O", 0.1914, 0.5636, 0.7098], ["O", 0.5144, 0.1066, 0.7901], ["O", 0.035, 0.8599, 0.7962], ["Y", 0.4339, 0.0901, 0.6893], ["O", 0.3443, 0.0858, 0.3208], ["Sc", 0.4375, 0.2403, 0.8133], ["Sc", 0.8461, 0.5469, 0.6406], ["Sc", 0.4063, 0.6641, 0.546], ["O", 0.6684, 0.1684, 0.6732], ["O", 0.0815, 0.3525, 0.5523], ["Sc", 0.0373, 0.5928, 0.7509], ["Sc", 0.5043, 0.4832, 0.4691], ["O", 0.857, 0.6433, 0.2705], ["O", 0.0133, 0.193, 0.6521], ["Sc", 0.903, 0.6105, 0.4556], ["Sc", 0.5086, 0.416, 0.6403], ["Sc", 0.7811, 0.0947, 0.3609], ["O", 0.6664, 0.39, 0.6024], ["Sc", 0.9218, 0.8292, 0.7068], ["O", 0.8509, 0.3575, 0.5064], ["O", 0.1805, 0.9138, 0.5077], ["Sc", 0.3572, 0.2046, 0.3936], ["O", 0.6338, 0.8931, 0.7408], ["Sc", 0.9984, 0.2682, 0.8226], ["H", 0.4275, 0.9337, 0.2288], ["H", 0.6875, 0.9157, 0.2092], ["H", 0.4691, 0.3284, 0.2434], ["H", 0.9151, 0.6494, 0.2369], ["H", 0.6915, 0.4151, 0.8779], ["H", 0.0028, 0.7817, 0.8236], ["H", 0.2322, 0.4131, 0.8919], ["H", 0.6582, 0.948, 0.9039]]}, "structure_after_r2scan": {"lattice_angstrom": [[11.0, 0.0, 0.0], [-5.5, 9.526, 0.0], [0.0, 0.0, 22.36]], "sites_fractional": [["Mo", 0.1589, 0.7359, 0.0584], ["S", 0.8243, 0.4009, 0.9876], ["S", 0.8249, 0.4014, 0.1276], ["Mo", 0.3253, 0.0695, 0.0581], ["S", 0.993, 0.7339, 0.9871], ["S", 0.9919, 0.7357, 0.1273], ["Mo", 0.1581, 0.2342, 0.057], ["S", 0.8264, 0.9007, 0.9863], ["S", 0.829, 0.9016, 0.1246], ["Mo", 0.3249, 0.5672, 0.0573], ["S", 0.9919, 0.2354, 0.9867], ["S", 0.9913, 0.2337, 0.1268], ["Mo", 0.4908, 0.9004, 0.0574], ["S", 0.1585, 0.5701, 0.9886], ["S", 0.1584, 0.5671, 0.1275], ["Mo", 0.4932, 0.4018, 0.0576], ["S", 0.1602, 0.0692, 0.9869], ["S", 0.1577, 0.0682, 0.1273], ["Mo", 0.6585, 0.7342, 0.0563], ["S", 0.3267, 0.4006, 0.9879], ["S", 0.3254, 0.4006, 0.1272], ["Mo", 0.8262, 0.0679, 0.0562], ["S", 0.4894, 0.7335, 0.9866], ["S", 0.4907, 0.7327, 0.1262], ["Mo", 0.6584, 0.2345, 0.0576], ["S", 0.3243, 0.9035, 0.9892], ["S", 0.3257, 0.9026, 0.128], ["Mo", 0.8251, 0.5683, 0.0574], ["S", 0.4918, 0.2344, 0.9875], ["S", 0.4927, 0.2355, 0.1277], ["Mo", 0.9941, 0.9021, 0.056], ["S", 0.659, 0.5674, 0.9868], ["S", 0.6589, 0.5696, 0.1273], ["Mo", 0.9911, 0.4006, 0.0573], ["S", 0.6571, 0.0677, 0.9876], ["S", 0.6597, 0.0668, 0.1267], ["Sc", 0.834, 0.8257, 0.2801], ["Sc", 0.0691, 0.1237, 0.3396], ["O", 0.1284, 0.6813, 0.8262], ["O", 0.2818, 0.3601, 0.6421], ["O", 0.3817, 0.2588, 0.4893], ["Sc", 0.9492, 0.0101, 0.5899], ["O", 0.2746, 0.3093, 0.3544], ["O", 0.6744, 0.1854, 0.344], ["Sc", 0.116, 0.3954, 0.6451], ["Sc", 0.4685, 0.9974, 0.3491], ["Sc", 0.2543, 0.3045, 0.5489], ["O", 0.6264, 0.7758, 0.5092], ["Sc", 0.7239, 0.6851, 0.5556], ["Sc", 0.5139, 0.7621, 0.2935], ["O", 0.006, 0.2452, 0.389], ["O", 0.5095, 0.5143, 0.5629], ["Y", 0.735, 0.2775, 0.7641], ["O", 0.5298, 0.3815, 0.2639], ["O", 0.153, 0.045, 0.3976], ["Sc", 0.1156, 0.0644, 0.8123], ["O", 0.8775, 0.0354, 0.2979], ["O", 0.6502, 0.8919, 0.8691], ["Sc", 0.6195, 0.7288, 0.6859], ["Sc", 0.6159, 0.9585, 0.5188], ["O", 0.1858, 0.4295, 0.8673], ["Y", 0.6683, 0.2483, 0.4461], ["O", 0.1527, 0.2527, 0.7704], ["O", 0.7364, 0.6311, 0.6445], ["O", 0.5468, 0.3115, 0.7264], ["O", 0.6661, 0.3684, 0.8388], ["Sc", 0.2598, 0.9046, 0.8115], ["O", 0.9547, 0.6193, 0.5547], ["Y", 0.8045, 0.061, 0.691], ["O", 0.348, 0.8606, 0.7373], ["Sc", 0.3081, 0.7407, 0.6611], ["O", 0.8005, 0.0747, 0.5679], ["Y", 0.3747, 0.0773, 0.5396], ["O", 0.0396, 0.7089, 0.6741], ["O", 0.9587, 0.9949, 0.7436], ["O", 0.5509, 0.3739, 0.3881], ["O", 0.2758, 0.0763, 0.8604], ["O", 0.0421, 0.9346, 0.2885], ["Sc", 0.6427, 0.5103, 0.7713], ["O", 0.826, 0.5088, 0.7346], ["O", 0.5946, 0.8865, 0.3654], ["O", 0.0782, 0.966, 0.6411], ["O", 0.8108, 0.1228, 0.7862], ["O", 0.085, 0.1132, 0.5173], ["Sc", 0.0454, 0.4976, 0.5414], ["O", 0.8654, 0.941, 0.4165], ["Sc", 0.7476, 0.247, 0.5919], ["O", 0.3096, 0.9079, 0.6171], ["O", 0.2716, 0.0864, 0.7468], ["O", 0.9217, 0.8402, 0.5428], ["Sc", 0.0219, 0.9287, 0.4644], ["O", 0.4419, 0.0713, 0.4327], ["Sc", 0.5118, 0.8947, 0.8033], ["Y", 0.7173, 0.4057, 0.3168], ["Y", 0.9422, 0.1943, 0.4855], ["O", 0.8253, 0.4471, 0.3978], ["O", 0.7564, 0.7264, 0.767], ["Sc", 0.1815, 0.158, 0.6844], ["Sc", 0.2445, 0.7898, 0.4534], ["O", 0.9681, 0.066, 0.8616], ["O", 0.476, 0.9151, 0.2627], ["O", 0.0289, 0.7698, 0.414], ["Y", 0.3271, 0.4759, 0.7702], ["O", 0.3714, 0.8646, 0.8706], ["O", 0.4858, 0.7503, 0.6286], ["Sc", 0.4697, 0.4798, 0.3291], ["O", 0.2855, 0.8136, 0.3664], ["Y", 0.2302, 0.4771, 0.3975], ["O", 0.5065, 0.5293, 0.7111], ["Sc", 0.1561, 0.8949, 0.3425], ["O", 0.9612, 0.394, 0.7897], ["O", 0.4578, 0.4153, 0.8212], ["O", 0.5845, 0.1214, 0.5386], ["O", 0.6603, 0.6885, 0.3273], ["O", 0.4066, 0.8112, 0.5025], ["O", 0.7971, 0.8773, 0.6462], ["O", 0.9333, 0.4015, 0.6322], ["O", 0.3552, 0.5724, 0.3082], ["O", 0.6716, 0.8215, 0.2299], ["O", 0.724, 0.6047, 0.4719], ["O", 0.3067, 0.4632, 0.4899], ["Sc", 0.8004, 0.9204, 0.8087], ["O", 0.401, 0.6758, 0.8112], ["Sc", 0.2669, 0.658, 0.8707], ["Sc", 0.6673, 0.7674, 0.4153], ["O", 0.2215, 0.5985, 0.5914], ["O", 0.7253, 0.0825, 0.4495], ["Sc", 0.0965, 0.8191, 0.5928], ["O", 0.364, 0.1901, 0.6213], ["O", 0.4751, 0.58, 0.4094], ["O", 0.1182, 0.5782, 0.4575], ["O", 0.1949, 0.5499, 0.7107], ["O", 0.5166, 0.0904, 0.7918], ["O", 0.0418, 0.8455, 0.7965], ["Y", 0.4357, 0.0755, 0.6905], ["O", 0.3482, 0.0732, 0.3213], ["Sc", 0.4408, 0.2253, 0.8146], ["Sc", 0.8495, 0.5322, 0.6414], ["Sc", 0.4082, 0.6478, 0.5472], ["O", 0.67, 0.1516, 0.6746], ["O", 0.0851, 0.3371, 0.5542], ["Sc", 0.0396, 0.578, 0.7514], ["Sc", 0.5067, 0.4664, 0.4705], ["O", 0.8461, 0.626, 0.2707], ["O", 0.0167, 0.1775, 0.653], ["Sc", 0.9058, 0.5927, 0.4571], ["Sc", 0.512, 0.4011, 0.642], ["Sc", 0.7834, 0.0795, 0.3618], ["O", 0.6693, 0.3746, 0.6039], ["Sc", 0.9256, 0.8145, 0.7075], ["O", 0.8545, 0.3428, 0.5077], ["O", 0.1819, 0.8979, 0.5088], ["Sc", 0.3592, 0.1891, 0.3957], ["O", 0.6404, 0.8788, 0.7424], ["Sc", 0.002, 0.2537, 0.8238], ["H", 0.4158, 0.9189, 0.2323], ["H", 0.6927, 0.9127, 0.2154], ["H", 0.4571, 0.2835, 0.261], ["H", 0.9223, 0.6449, 0.2438], ["H", 0.6979, 0.4014, 0.8787], ["H", 0.0005, 0.7659, 0.8232], ["H", 0.2441, 0.4005, 0.8883], ["H", 0.678, 0.9643, 0.8988]]}, "definitions": "The barrier for holes is the channel's valence edge less the insulator's, and that for electrons is the insulator's conduction edge less the channel's. By our own rule, the glass's valence edge passes over one filled level for every 20 anions, which in oxides usually puts it 0.2 to 0.7 eV under the highest, and with nitrogen can put it further. Its conduction edge passes over up to as many empty levels that are spread over fewer than ten atoms.", "notes_on_the_results": {"caveats": ["The barriers rest on the dipoles of the film's faces, which the potential and the assumed amount of hydrogen set, and the standard errors leave that out. The potential feels no long-range field, and nothing keeps a film unpolarised. So a stack's barriers are for the film's middle, between faces whose own can differ by up to 1 eV in the stacks that count. An insulator that is grown on a sheet may meet it quite differently, and its screening of the sheet's gap isn't included."]}, "run_times": ["r²SCAN and HSE06 on the channel in our DFT code, 2 runs (3 to 12 atoms): 8 to 30 s each on 16 vCPUs (AMD EPYC, Intel Xeon).", "melt and quench of the film with PET-MAD, 16 runs (127 atoms): 1,062 to 2,477 s each on 4 vCPUs (AMD EPYC, Intel Xeon).", "relaxation of the sheet on the film with PET-MAD and D3, 16 runs (163 atoms): 277 to 875 s each on 4 vCPUs (AMD EPYC, Intel Xeon).", "r²SCAN+rVV10 relaxation of the stack in our DFT code, 16 runs (163 atoms): 62 to 233 s each on 16 vCPUs (AMD EPYC, Intel Xeon).", "melt, quench and vibrations of the glass with PET-MAD, on its energy's gradient, 6 runs (100 atoms): 3,482 to 4,461 s each on 4 vCPUs (AMD EPYC).", "r²SCAN relaxation of the glass in our DFT code, 6 runs (100 atoms): 92 to 617 s each on 16 vCPUs (AMD EPYC, Intel Xeon).", "levels of the glass in our DFT code, once with HSE06 and twice with dielectric-dependent PBE0, 6 runs (100 atoms): 216 to 330 s each on 16 vCPUs (AMD EPYC, Intel Xeon)."]}